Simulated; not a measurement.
{"subject": "a clean grain boundary", "material": "Ir (fcc)", "boundary": "Σ41 (910)[001] symmetric tilt boundary", "method": "Plane-wave PAW DFT in our DFT code, at 0 K, without vibrations or spin–orbit coupling. The cell is a periodic bicrystal of 140 atoms, with two equivalent boundaries about 15 Å apart. r²SCAN relaxed its atoms (to 0.01 eV/Å, from a shaken start in place of the program's test for saddles) and its third vector, with the other two held at r²SCAN's bulk lattice. The boundary's energy is the bicrystal's excess over the perfect crystal, on the same k-points in the plane. The work of separation is the energy to part one boundary into two faces in the same repeat, so it has no plastic work and no larger reconstruction. The faces are as the cut leaves them, and may keep part of the boundary. r²SCAN relaxed the faces on a coarser mesh, and their energy is on the bicrystal's. The values in PBEsol and RPBE are single points on r²SCAN's structures, scaled evenly to each method's own bulk volume. The bicrystal's mesh has 56 k-points, a Gaussian smearing of 0.15 eV is extrapolated to none, and the smooth cutoff's middle is 570 eV in r²SCAN, 450 eV in PBEsol and 450 eV in RPBE. The search for lower electronic states was on for these energies.", "search": "Potentials only proposed the structures. 2,759 trials, many with annealing, varied the grains' slide and the boundary's number of atoms, in one coincidence cell alone. Most ran on the learned potential NEP89, and the learned potential PET-MAD ranked the best. The first two searches, which were independent, ended on the same energy. r²SCAN relaxed 4 candidates, and this is the lowest that ended soundly, or the simplest within 0.003 J/m² plus 0.7% of it. The cut is the weakest that the potential found among 100 flat and wavy ones, with the two weakest compared in r²SCAN.", "lab_check": "This sort missed its lab check, of clean boundaries in metals. The median of three of our higher-energy boundaries stood for a polycrystal. The energies were measured hot, and ours are at 0 K. Works of separation are unchecked.", "our_tests": "These are of samples from all our crystals. Of 62 boundaries searched again, about three times as long and from other seeds, 4 fell by 3 to 5% in energy and no other by over 1%. In 30, grains 1.7 times as thick changed the energy by 1.3% on average (at most 6.5%), and the excess volume by 0.03 Å (10% of its mean). Relaxing 13 again, with no symmetry and the program's own tolerances and test for saddles, left 12 within 0.5%, while one grain of the other transformed. On six, VASP's r²SCAN was within 3% of our DFT code's in the work of separation, and in the energy within 4%, or 0.003 J/m² for a twin of 0.02.", "geometry": {"relation": "The upper grain is the lower one turned by 180° about the boundary's normal.", "disorientation_deg": 12.7, "lower_grain's_directions": {"x": "[001]", "y": "[1-90]"}, "r²SCAN_lattice_constants_A": [3.845, 3.845, 3.845], "in_series": ["symmetric tilt about [001], at 12.7° (the tilt angle, which is 0° on (100))"]}, "boundary_energy_J_m2": {"r²SCAN": 1.833, "PBEsol": 1.971, "RPBE": 1.668}, "work_of_separation_J_m2": {"r²SCAN": 4.68, "PBEsol": 4.88, "RPBE": 3.79}, "agreement": "The methods agree on the sign of the boundary's energy, and span 17% of r²SCAN's value. The methods agree on the sign of the work of separation, and span 23% of r²SCAN's value.", "r²SCAN_plain_faces": {"about": "r²SCAN relaxed the perfect crystal's slab, 14 Å thick or more and in its smallest repeat, at the flat cut on this plane that the potential found weakest. Where the grains' planes differ, it's the mean of their two slabs. The work to those faces is the work of that cleaving less the boundary's energy.", "work_of_cleaving_the_perfect_crystal_J_m2": 6.52, "work_of_separation_to_those_faces_J_m2": 4.68}, "r²SCAN_form": {"about": "A bond joins atoms within 3.28 Å. An atom is disturbed if its nearest shells, of twelve or more atoms, lie, as a root mean square, over a tenth of the shortest bond from their places in either grain. A hole's radius is the distance from its middle to the nearest nucleus. Counts are for one boundary.", "excess_volume_A3_per_A2": 0.33, "repeat_in_coincidence_cells": 1, "repeat's_area_A2": 66.9, "the_boundary's_plane_is": "no mirror or glide plane", "disturbed_atoms_per_nm2": 22.4, "net_bonds_missing_per_nm2": 19.4, "bonds_cut_in_separation_per_nm2": 37.3, "shortest_distances_A": {"bicrystal": {"Ir–Ir": 2.32}, "bulk": {"Ir–Ir": 2.72}}, "roomiest_hole's_radius_A": {"bicrystal": 2.39, "bulk": 1.92}}, "r²SCAN_sites": {"about": "The 12 most disturbed of the boundary's unlike sites, and then the bulk's.", "columns": ["element", "height_over_the_boundary_A", "in_each_repeat", "bonds", "shortest_bond_A", "mean_bond_A", "voronoi_volume_A3", "bader_charge_e"], "rows": [["Ir", 1.01, 1, 9, 2.32, 2.71, 16.0, -0.04], ["Ir", -1.31, 1, 9, 2.32, 2.62, 14.7, -0.04], ["Ir", -1.42, 1, 9, 2.52, 2.66, 15.8, -0.01], ["Ir", 1.1, 1, 9, 2.52, 2.66, 16.0, 0.01], ["Ir", -0.73, 1, 10, 2.67, 2.84, 18.0, -0.02], ["Ir", 1.22, 1, 10, 2.57, 2.71, 16.3, 0.0], ["Ir", -1.55, 1, 10, 2.56, 2.71, 16.1, -0.01], ["Ir", -0.16, 1, 10, 2.56, 2.6, 13.5, -0.03], ["Ir", 0.03, 1, 12, 2.74, 2.88, 16.8, -0.01], ["Ir", 2.38, 1, 10, 2.52, 2.71, 15.7, 0.02], ["Ir", 1.57, 1, 11, 2.59, 2.68, 14.6, -0.01], ["Ir", -1.89, 1, 11, 2.6, 2.68, 14.5, -0.01], ["Ir", "bulk", null, 12, 2.72, 2.72, 14.2, 0.0]]}, "r²SCAN_other_forms": [{"repeat_in_coincidence_cells": 1, "boundary_energy_J_m2": 1.858, "excess_volume_A3_per_A2": 0.31}, {"repeat_in_coincidence_cells": 1, "boundary_energy_J_m2": 1.969, "excess_volume_A3_per_A2": 0.35}], "r²SCAN_structure": {"about": "The relaxed bicrystal, in Cartesian Å. One boundary lies at z = 15.19, and the other at about 0.", "cell": [[3.845, 0.0, 0.0], [0.0, 17.409, 0.0], [0.0, 0.0, 30.382]], "atoms": ["Ir 0.96 3.02 0.03", "Ir 0.96 16.72 1.01", "Ir 2.88 14.79 1.10", "Ir 0.96 12.93 1.22", "Ir 2.88 10.97 1.57", "Ir 0.96 9.00 1.73", "Ir 2.88 7.09 1.78", "Ir 0.96 5.16 1.84", "Ir 2.88 3.25 1.97", "Ir 0.96 1.43 2.38", "Ir 2.88 16.91 2.70", "Ir 0.96 14.97 2.94", "Ir 2.88 13.08 3.14", "Ir 0.96 11.17 3.39", "Ir 2.88 9.22 3.57", "Ir 0.96 7.27 3.71", "Ir 2.88 5.37 3.83", "Ir 0.96 3.52 4.03", "Ir 2.88 1.62 4.27", "Ir 0.96 17.12 4.59", "Ir 2.88 15.21 4.84", "Ir 0.96 13.28 5.05", "Ir 2.88 11.37 5.28", "Ir 0.96 9.45 5.45", "Ir 2.88 7.52 5.60", "Ir 0.96 5.61 5.80", "Ir 2.88 3.72 5.99", "Ir 0.96 1.82 6.20", "Ir 2.88 17.32 6.49", "Ir 0.96 15.40 6.74", "Ir 2.88 13.50 6.96", "Ir 0.96 11.59 7.17", "Ir 2.88 9.67 7.35", "Ir 0.96 7.75 7.51", "Ir 2.88 5.84 7.70", "Ir 0.96 3.92 7.91", "Ir 2.88 2.01 8.15", "Ir 0.96 0.11 8.38", "Ir 2.88 15.60 8.65", "Ir 0.96 13.70 8.91", "Ir 2.88 11.81 9.08", "Ir 0.96 9.89 9.26", "Ir 2.88 7.98 9.42", "Ir 0.96 6.05 9.59", "Ir 2.88 4.14 9.81", "Ir 0.96 2.21 10.04", "Ir 2.88 0.29 10.29", "Ir 0.96 15.81 10.59", "Ir 2.88 13.92 10.86", "Ir 0.96 12.04 11.05", "Ir 2.88 10.15 11.16", "Ir 0.96 8.20 11.30", "Ir 2.88 6.25 11.47", "Ir 0.96 4.34 11.72", "Ir 2.88 2.46 11.92", "Ir 0.96 0.52 12.19", "Ir 2.88 15.99 12.56", "Ir 0.96 14.13 12.85", "Ir 2.88 12.24 13.04", "Ir 0.96 10.33 13.11", "Ir 2.88 8.41 13.14", "Ir 0.96 6.45 13.30", "Ir 2.88 4.50 13.65", "Ir 0.96 2.67 13.78", "Ir 2.88 0.77 13.88", "Ir 0.96 16.26 14.46", "Ir 0.96 12.41 15.03", "Ir 2.88 10.42 15.03", "Ir 2.88 6.65 15.03", "Ir 0.96 8.47 15.03", "Ir 2.88 14.39 15.22", "Ir 2.88 0.69 16.20", "Ir 0.96 2.62 16.29", "Ir 2.88 4.48 16.41", "Ir 0.96 6.44 16.76", "Ir 2.88 8.41 16.92", "Ir 0.96 10.32 16.97", "Ir 2.88 12.25 17.03", "Ir 0.96 14.16 17.16", "Ir 2.88 15.98 17.57", "Ir 0.96 0.50 17.89", "Ir 2.88 2.44 18.13", "Ir 0.96 4.33 18.34", "Ir 2.88 6.23 18.58", "Ir 0.96 8.19 18.76", "Ir 2.88 10.14 18.90", "Ir 0.96 12.03 19.02", "Ir 2.88 13.89 19.22", "Ir 0.96 15.78 19.46", "Ir 2.88 0.29 19.78", "Ir 0.96 2.20 20.03", "Ir 2.88 4.13 20.24", "Ir 0.96 6.04 20.47", "Ir 2.88 7.96 20.64", "Ir 0.96 9.89 20.79", "Ir 2.88 11.79 20.99", "Ir 0.96 13.69 21.18", "Ir 2.88 15.59 21.39", "Ir 0.96 0.09 21.68", "Ir 2.88 2.01 21.93", "Ir 0.96 3.90 22.15", "Ir 2.88 5.82 22.36", "Ir 0.96 7.74 22.54", "Ir 2.88 9.66 22.70", "Ir 0.96 11.57 22.89", "Ir 2.88 13.49 23.10", "Ir 0.96 15.40 23.34", "Ir 2.88 17.30 23.57", "Ir 0.96 1.80 23.84", "Ir 2.88 3.71 24.10", "Ir 0.96 5.60 24.27", "Ir 2.88 7.52 24.45", "Ir 0.96 9.43 24.61", "Ir 2.88 11.35 24.78", "Ir 0.96 13.27 25.00", "Ir 2.88 15.20 25.23", "Ir 0.96 17.12 25.48", "Ir 2.88 1.60 25.78", "Ir 0.96 3.49 26.05", "Ir 2.88 5.37 26.24", "Ir 0.96 7.26 26.35", "Ir 2.88 9.21 26.49", "Ir 0.96 11.16 26.66", "Ir 2.88 13.07 26.92", "Ir 0.96 14.95 27.11", "Ir 2.88 16.89 27.38", "Ir 0.96 1.42 27.75", "Ir 2.88 3.28 28.04", "Ir 0.96 5.17 28.23", "Ir 2.88 7.08 28.30", "Ir 0.96 9.00 28.33", "Ir 2.88 10.96 28.49", "Ir 0.96 12.91 28.84", "Ir 2.88 14.74 28.97", "Ir 0.96 16.64 29.07", "Ir 2.88 1.15 29.65", "Ir 0.96 6.99 30.22", "Ir 2.88 5.00 30.22", "Ir 0.96 10.76 30.22", "Ir 2.88 8.94 30.22"]}, "run_times": ["search for the boundary's low forms, on the learned potential NEP89 (in LAMMPS) and the learned potential PET-MAD, 2 runs: 476 to 1,348 s each on 16 vCPUs (AMD EPYC).", "r²SCAN relaxation of the bulk, in our DFT code (1 atoms): 14 s on 16 vCPUs (AMD EPYC).", "r²SCAN relaxation of one form of the boundary, with single points of it and of the perfect crystal, in our DFT code, 3 runs (132 to 142 atoms): 558 to 707 s each on 32 vCPUs (AMD EPYC, Intel Xeon).", "r²SCAN relaxation of one form of the boundary, with single points of it and of the perfect crystal, in our DFT code (128 atoms): 1,395 s on 16 vCPUs (AMD EPYC).", "r²SCAN single points of the bicrystal and the perfect crystal, in our DFT code, in which at least one calculation stopped for want of memory: 1,190 s on 32 vCPUs (AMD EPYC).", "r²SCAN single points of the bicrystal and the perfect crystal, in our DFT code, 3 runs (128 to 142 atoms): 118 to 155 s each on one H100.", "search for the weakest cut, on the learned potential PET-MAD (140 atoms): 146 s on 16 vCPUs (AMD EPYC).", "r²SCAN relaxation and single point of the cleaved cell, in our DFT code, 2 runs (140 atoms): 2,474 to 2,926 s each on 32 vCPUs (AMD EPYC).", "PBEsol relaxation of the bulk, in our DFT code (1 atoms): 16 s on 16 vCPUs (AMD EPYC).", "PBEsol single points of the bicrystal and the perfect crystal, in our DFT code (140 atoms): 1,966 s on 32 vCPUs (AMD EPYC).", "PBEsol single point of the cleaved cell, in our DFT code (140 atoms): 40 s on one H100.", "RPBE relaxation of the bulk, in our DFT code (1 atoms): 12 s on 16 vCPUs (AMD EPYC).", "RPBE single points of the bicrystal and the perfect crystal, in our DFT code (140 atoms): 3,616 s on 32 vCPUs (AMD EPYC 9755).", "RPBE single point of the cleaved cell, in our DFT code (140 atoms): 1,478 s on 32 vCPUs (AMD EPYC 9755).", "search for the perfect crystal's weakest flat cut, on the learned potential PET-MAD (66 atoms): 35 s on 8 vCPUs (AMD EPYC).", "r²SCAN relaxation and single point of the cleaved cell, in our DFT code (66 atoms): 2,710 s on 16 vCPUs (Intel Xeon)."]}